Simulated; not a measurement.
{"formula": "GaAlP2", "space_group": "P-4m2", "property": "point defect", "of": {"defect": "interstitial P"}, "method": {"name": "r²SCAN supercell at one k-point, searched from several starting structures in PBEsol, corrected for its size, and set against HSE06's band edges", "program": "VASP 6.6.1, with our DFT code for the band edges and the permittivity, and pydefect 0.10.1 for the correction", "known_error": "This sort of defect wasn't checked systematically, but donors' levels deeper than 0.1 eV were 0.4 eV from measured ones on average, and anion vacancies' 0.6 eV; formation energies were 0.5 eV off for Schottky and Frenkel pairs, nearly all in halides, and a like calculation of neutral oxygen vacancies was 0.8 eV off."}, "notes": ["Charges from +3 to −3 were calculated, in a supercell of 48 atoms whose images lie 10.2 Å apart. There, at one mean-value k-point, away from Γ, VASP relaxed 24 defect structures with PBEsol, and then, with r²SCAN, the best at each charge that the defect held. A relaxation stops, often at its first step in the second functional, once it is predicted to gain under 4 meV more in the first or 8 meV in the second, and that gain is counted. One that runs out of steps may have up to 50 meV left. The size correction (after Kumagai and Oba) uses a static permittivity of 10.4 to 10.5 by axis.", "The remaining notes are on the crystal's structure and ground state.", "The gap in r²SCAN is typically 20 to 30% too narrow, by our tests."], "caution": "Some of these results are doubtful; see the notes after them.", "structure": {"cell": {"a": 3.867, "c": 5.464}, "sites": [["Ga", "1a", 0, 0, 0], ["Al", "1c", 0.5, 0.5, 0.5], ["P", "2g", 0, 0.5, 0.2501]], "relaxed_in": "r²SCAN", "starting_structure": "a calculated one from the Materials Project"}, "values": {"host_band_gap_eV": 2.29, "stable_charges": [3, 1, -1], "further_charges_may_be_stable": true, "transition_levels": [{"charges": "+3/+1", "above_valence_band_eV": 0.01, "below_conduction_band_eV": 2.27}, {"charges": "+1/-1", "above_valence_band_eV": 1.32, "below_conduction_band_eV": 0.97}], "formation_energy_with_fermi_level_at_valence_band_top_eV": {"+3": 2.38, "+2": 2.62, "+1": 2.41, "0": 3.73, "-1": 5.05}, "formation_energy_with_fermi_level_in_mid_gap_eV": 3.55, "growth_for_these_energies": {"favours_the_defect": "most", "chemical_potentials_from_elements_at_0_K_eV": {"P": 0.0}, "in_equilibrium_with": ["elemental P"]}, "opposite_growth": {"chemical_potentials_from_elements_at_0_K_eV": {"P": -1.05}, "in_equilibrium_with": ["elemental Ga", "solid AlP from the Materials Project"], "adds_to_formation_energy_eV": 1.05}, "capture_of_a_carrier": {"charge_before": -1, "captures": "hole", "zero_phonon_line_eV": 1.32, "relaxation_energy_eV": 0.2, "mean_phonon_energy_meV": 41, "huang_rhys_factor": 5.0, "classical_barrier_to_nonradiative_capture_eV": 1.52, "emission_peak_if_radiative_eV": 1.12, "emission_width_at_300_K_eV": 0.26}}, "ground_state": {"method": "r²SCAN", "program": "our DFT code", "energy_above_hull_meV_per_atom": 4, "magnetic_order": "none"}, "notes_on_the_results": {"notes": ["Aligned by the mean electrostatic potential, HSE06's valence-band top lies 0.29 eV below r²SCAN's, and its conduction-band bottom 0.11 eV above r²SCAN's, whose gap is 1.89 eV with the supercell's settings. Unless it is said below, a deep level stays put while those edges move, so its depth changes by that edge's shift.", "The level (+3/+1) takes more than one electron at once (negative U), and there the charge +2 lies 0.23 eV higher. The level (+1/−1) takes more than one electron at once, but there the charge 0 lies 0.00 eV higher, so near that a negative U isn't shown.", "At a charge of −1, it has 1 P at 2.14 Å and 2 Al at 2.20 to 2.37 Å, and one P atom has moved 0.9 Å away from it. At a charge of +1, it has 2 P at 2.20 Å and 1 Ga at 2.21 Å, and one Ga atom has moved 1.0 Å away from it. At a charge of +3, it has 4 P at 2.30 to 2.35 Å.", "These energies put the crystal 4 meV per atom above its competing phases of other formulas, which is within the functional's error, so it is taken as level with them, which narrows the chemical potentials' range or fixes them.", "At a charge of −1 the defect can capture a hole from the valence-band top, which frees 1.32 eV. The atoms then move, by 1.4 amu^½ Å in mass-weighted distance, and give 0.20 eV to phonons, so the emission peaks at 1.12 eV. Of that relaxation, 0.05 eV is the correction for the cell's size, mostly for the ions' polarisation beyond it. The motion and its forces are only those within the cell. By the forces that set off that motion, the phonons' mean energy is 41 meV, and so the Huang–Rhys factor is 5.0. That makes the band 0.21 eV wide at half its height in the cold, and 0.26 eV at 300 K. The two states' parabolas cross 1.5 eV up, which is the classical barrier to capture without light. Any error in HSE06's gap passes into these energies. This capture is at the level (0/−1), 1.32 eV above the valence-band top and 0.97 eV below the conduction-band bottom. That isn't among the levels above, since the state at a charge of 0 misses being stable by 0.00 eV where it comes nearest. In that state, with one unpaired electron and 63% of the atoms' spin on two P, it has 1 P at 2.09 Å and 2 Al at 2.24 to 2.45 Å, and one P atom has moved 0.8 Å away from it. Stiff modes rule the phonons' mean energy, so the Huang–Rhys factor is a lower bound. In our tests in GaN, this method's emission peaks were 0.15 to 0.9 eV too low.", "That near the valence-band top, and at so high a charge, (+3/+1) may not lie in the gap at all, given the error of the correction for the cell's size. The search stops at a charge of +3, though the defect has more electrons to lose. So a level may be missing, and the formation energy too high where the Fermi level is low.", "With the Fermi level at the valence-band top, the formation energy is 11.90 eV at a charge of −3. By these runs that charge is never stable, and in a larger cell the defect may not keep it.", "The size correction reaches 2.0 eV, so the energy at a charge of +3 is less sure. The level (+3/+1) lies inside r²SCAN's own valence band, and would leave the gap if it moved with that edge to HSE06's. Each charge's spin was chosen in PBEsol, at a k-point that splits degenerate levels, so a higher one may be the true one. Only its likeliest places were calculated, so a lower one may have been missed. Only the nearest neighbours are listed, so longer bonds may be left out.", "Another form of this crystal is 1 meV per atom lower, so this one may be unstable to a distortion that this supercell can't hold."]}, "run_times": {"this_property": ["Our DFT code, r²SCAN single point (4 atoms, 108 k-points): 3 s on 4 vCPUs (AMD EPYC 9R45).", "Our DFT code, HSE06 single point with band energies (4 atoms, 108 k-points, bands at 1 k-point): 12 s on 16 vCPUs (Intel Xeon).", "Our DFT code, r²SCAN single point with band energies (4 atoms, 216 k-points, bands at 4 k-points): 5 s on 4 vCPUs (Intel Xeon 6975P-C).", "Our DFT code, r²SCAN DFPT Γ-point phonons, permittivity and Born charges with their ground state (4 atoms, 245 k-points, 700-point k-mesh for the density and further k-points of its own for the field's response): 22 s on 4 vCPUs (Intel Xeon 6975P-C).", "pydefect, finite-size charge corrections, 28 runs: 2 to 3 s each on 4 vCPUs, summing to 74 s.", "Its runs, timed or not, include those on the perfect crystal, and any on an element, but not those behind its hull of competing phases."]}}